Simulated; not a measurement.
{"series": "Liners between two crystals of PtSi(010)", "what_changes": "the liner, which is one sheet, a film of about 1 nm, or a few such films", "about": "These values are gathered from the members' own records, and the series may have further members that aren't given here. A pair of members is compared in the methods that have both. The methods disagree on it if two put it in opposite orders, each by more than any stated margin, and it's otherwise too close to tell if one is within that margin. Signs are counted likewise. A percentage is null where the mean size is within the margin. Agreement between methods doesn't show that they're right.", "quantities": [{"quantity": "the specific resistance at 300 K, in fΩ m²", "methods_and_checks": ["Landauer transmission at zero bias between perfect leads, by plane-wave DFT, with every method on one structure. The value is 1/G − (1/G₁ + 1/G₂)/2, where G₁ and G₂ are the ballistic conductances of the two leads alone. This method missed its lab check. On sharp joins of 27 pairs of elemental metals, the main method differed from the resistances measured in cold, mostly sputtered multilayers by a factor of 1.8 on average, with 16 too high, and several off by over threefold. A magnet counted by a quarter of the sum of its two spins' resistances. Without the 4 pairs that mix most in those samples the mean factor was 1.6. Where two pairs' measurements differ by over 75%, it ordered them rightly 83% of the time. Through a layer of h-BN it was many orders of magnitude under the one measurement, whose transferred sheet may not have been in clean contact. We found no usable measurement for a conducting liner, a residue or a compound's join."], "members": [{"member": "4 atomic planes of Ru(0001)", "note": "3:16:3 cells of PtSi:Ru:PtSi, with their closest rows 8° apart and strains of up to 3.1%. Other forms, in r²SCAN: 3.55 (0.01 J/m² higher).", "r²SCAN": 3.63, "PBEsol": 3.58, "LAK": 3.66, "PBEsol+SOC": 4.04}, {"member": "7 atomic planes of N-terminated TiN(111)", "note": "3:13:3 cells of PtSi:TiN:PtSi, with their closest rows of metal or Si atoms 1° apart and strains of up to 2.8%. Other forms, in r²SCAN: 6.42 (0.03 J/m² higher).", "r²SCAN": 7.22, "PBEsol": 6.44, "LAK": 7.72, "PBEsol+SOC": 7.13}, {"member": "7 atomic planes of Ta-terminated rock-salt TaN(111)", "note": "1:4:1 cells of PtSi:TaN:PtSi, with their closest rows of metal or Si atoms 15° apart and strains of up to 2.9%. The TaN is buckled or distorted, with its atoms 0.3 Å from its crystal's sites on average, and up to 0.6 Å. Other forms, in r²SCAN: 4.27 (0.01 J/m² higher). These values are for the TaN's ideal Ta face. The lowest form that we found with N moved out from beneath such a face (1 N at the lower face and 2 N at the upper face, where each plane has 4 sites) is 0.92 J/m² lower in r²SCAN (11% of the two interfaces' summed works). Its resistance in fΩ m² is 5.63 in r²SCAN, 5.55 in PBEsol and 5.68 in LAK.", "r²SCAN": 3.65, "PBEsol": 3.34, "LAK": 4.01, "PBEsol+SOC": 5.02}], "agreement": {"margin": 0.02, "all methods": {"on_each_member's_sign": {"agree": 3, "disagree": 0}, "on_each_pair's_order": {"agree": 2, "disagree": 1}}, "PBEsol against r²SCAN": {"on_each_member's_sign": {"agree": 3, "disagree": 0}, "on_each_pair's_order": {"agree": 2, "disagree": 0, "too_close_to_tell": 1}, "mean_difference": -0.38, "mean_absolute_difference_as_percent_of_the_mean_size": 7.9, "mean_absolute_difference_in_changes_between_members_as_percent_of_their_mean_size": 20.3}, "LAK against r²SCAN": {"on_each_member's_sign": {"agree": 3, "disagree": 0}, "on_each_pair's_order": {"agree": 2, "disagree": 0, "too_close_to_tell": 1}, "mean_difference": 0.297, "mean_absolute_difference_as_percent_of_the_mean_size": 6.1, "mean_absolute_difference_in_changes_between_members_as_percent_of_their_mean_size": 13.1}, "PBEsol+SOC against r²SCAN": {"on_each_member's_sign": {"agree": 3, "disagree": 0}, "on_each_pair's_order": {"agree": 2, "disagree": 0, "too_close_to_tell": 1}, "mean_difference": 0.563, "mean_absolute_difference_as_percent_of_the_mean_size": 12.9, "mean_absolute_difference_in_changes_between_members_as_percent_of_their_mean_size": 40.7}}}, {"quantity": "the work of adhesion (the least, where several interfaces were parted), in J/m²", "methods_and_checks": ["Plane-wave DFT, at 0 K, with the other methods as single points. Works of adhesion missed our lab check, on 12 similar pairs, nearly all with Cu. Clean cells at 0 K differed from the measurements, most of which were made hot, by 99% of their size on average (10 too high)."], "members": [{"member": "4 atomic planes of Ru(0001)", "note": "3:16:3 cells of PtSi:Ru:PtSi, with their closest rows 8° apart and strains of up to 3.1%.", "r²SCAN": 3.47, "PBEsol": 3.72, "RPBE": 2.79}, {"member": "7 atomic planes of N-terminated TiN(111)", "note": "3:13:3 cells of PtSi:TiN:PtSi, with their closest rows of metal or Si atoms 1° apart and strains of up to 2.8%.", "r²SCAN": 2.2, "PBEsol": 2.55, "RPBE": 1.51}, {"member": "7 atomic planes of Ta-terminated rock-salt TaN(111)", "note": "1:4:1 cells of PtSi:TaN:PtSi, with their closest rows of metal or Si atoms 15° apart and strains of up to 2.9%. The TaN is buckled or distorted, with its atoms 0.3 Å from its crystal's sites on average, and up to 0.6 Å. These values are for the TaN's ideal Ta face. The lowest form that we found with N moved out from beneath such a face (1 N at the lower face and 2 N at the upper face, where each plane has 4 sites) is 0.92 J/m² lower in r²SCAN (11% of the two interfaces' summed works). Parting that form where it has such N takes 3.40 and 2.84 J/m² in r²SCAN, counted to bare TaN that keeps the moved N, and not to the ideal bare face, which mostly lies higher.", "r²SCAN": 4.1, "PBEsol": 4.34, "RPBE": 3.47}], "agreement": {"margin": 0.05, "all methods": {"on_each_member's_sign": {"agree": 3, "disagree": 0}, "on_each_pair's_order": {"agree": 3, "disagree": 0}}, "PBEsol against r²SCAN": {"on_each_member's_sign": {"agree": 3, "disagree": 0}, "on_each_pair's_order": {"agree": 3, "disagree": 0}, "mean_difference": 0.28, "mean_absolute_difference_as_percent_of_the_mean_size": 8.6, "mean_absolute_difference_in_changes_between_members_as_percent_of_their_mean_size": 5.8}, "RPBE against r²SCAN": {"on_each_member's_sign": {"agree": 3, "disagree": 0}, "on_each_pair's_order": {"agree": 3, "disagree": 0}, "mean_difference": -0.667, "mean_absolute_difference_as_percent_of_the_mean_size": 20.5, "mean_absolute_difference_in_changes_between_members_as_percent_of_their_mean_size": 3.2}}}]}